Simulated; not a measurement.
{"fragment": "cyclo[CH(O)CH2CHCHCHCHCH2CH]", "formula": "C8H10O", "face": "Cu(111)", "about": "Part of a network of reactions for the thermal atomic layer deposition of Cu on itself. The slab was cut from the crystal at rev-vdW-DF2's lattice (a = 3.608 Å), and is 6.2 Å thick, with its lowest 50% of atoms held. In rev-vdW-DF2's tests of this slab with Cl, CO and an adatom, a finer k-mesh than the energies' moved an energy of adsorption by up to 0.02 eV (1.4%), a wider cell (where the site was the same) by 0.03 eV (2.2%), and more held layers by 0.04 eV (3.0%), where the percentages are of those energies' mean size.", "method": "Plane-wave PAW DFT. rev-vdW-DF2 made the structures and vibrations, from starts that learned potentials proposed, and r²SCAN+rVV10, optB88-vdW and RPBE are single points on those structures. optB88-vdW is close kin to rev-vdW-DF2, so their agreement shows little, and RPBE has no dispersion, so it binds large fragments too weakly. A star marks what is adsorbed. Each fragment is alone in its cell on a clean face, where a film that grows is crowded and rough. Energies are electronic, with no zero-point energy unless they say so. The slab is Cu64, with its lowest 32 atoms held, in a cell of 0.90 nm² by 25 Å, with a dipole correction. Its k-mesh is 2×2 shifted for structures and 4×4 shifted for energies, which are extrapolated from a Gaussian smearing of 0.2 eV. Each energy had a search for lower electronic states. rev-vdW-DF2's also tested for a magnet, and the other methods have spin only where it found one. Free molecules and solids were relaxed in rev-vdW-DF2 too, in cells and meshes of their own, and each method has one cutoff for them and the slab. Atoms count as bonded within 1.22 times the sum of their covalent radii plus 0.1 Å, and hollows of different stacking aren't told apart. Wavenumbers are with the slab held still, so by the reduced mass the stretch of a bond to one of its atoms is too low, by up to about half where that atom is much the lighter.", "search": "The learned potential PET-MAD relaxed 112 starts, which were made by docking it at random sites. It then tried 96 changes to the lowest. Another learned potential relaxed 144 more starts. DFT relaxed 4 of the proposed structures.", "known_errors": ["Against 9 binding energies of H, O and small molecules on Ru, Rh and Ir, derived from measurements, the mean absolute error was 0.33 eV (29% of the mean size) in rev-vdW-DF2, 0.49 (43%) in r²SCAN+rVV10, 0.33 (29%) in optB88-vdW and 0.29 (25%) in RPBE. In rev-vdW-DF2, all of them were too strong. RPBE's error is mostly that of NH₃ and two alkanes, which it binds too weakly or not at all. In rev-vdW-DF2, 7 differences between them of over 0.2 eV (0.61 on average) were 25% off, and 100% had the right sign. So rev-vdW-DF2 missed our pass mark (0.2 eV and 25%, with differences under 50% off and 85% right in sign). Trends between faces are barely tested. No measured case had a halogen, a precursor or a large ligand, or was on Mo or a compound.", "A random 75 early fragments were searched again, about three times as hard and from another seed. In rev-vdW-DF2 that found a state over 0.1 eV lower (3% of a mean formation energy) in 6 of them, by at most 0.8 eV. The larger ones among them had had about 50 to 65 starts on PET-MAD, where later ones have 112."], "first_starts_that_became_something_else_on_PET-MAD": {"cyclo[C(O)CH2CHCHCHCHCH2CH]* + H*": 11, "[CH]1[CH][CH][CH2][CH]2[O][CH]2[CH2][CH]1*": 8, "[O][CH]1[CH2][CH][CH]2[CH][CH][CH2][CH]21*": 5, "[O][CH]1[CH2][CH][CH][CH][CH]2[CH2][CH]12*": 4, "others": 10}, "formation_energy_eV": {"reaction": "H2O(g) + 8 CH4(g) → cyclo[CH(O)CH2CHCHCHCHCH2CH]* + 12 H2(g)", "rev-vdW-DF2": 9.22, "r²SCAN+rVV10": 9.77, "optB88-vdW": 9.11, "RPBE": 12.55, "range": "3.44 eV, 34% of their mean size (0.66 eV without RPBE)", "signs": "agree"}, "in_rev-vdW-DF2": {"bonded": "O to 2 Cu; C to 1 Cu (×5)", "bonds_to_the_slab_Å": {"O1–Cu(s)": [2.0, 2.0], "C4–Cu(s)": [2.03], "C9–Cu(s)": [2.37], "C11–Cu(s)": [2.29], "C13–Cu(s)": [2.23], "C15–Cu(s)": [2.3]}, "own_bonds_Å": {"O1–C2": 1.42, "C2–C4": 1.53, "C4–C6": 1.53, "C6–C9": 1.51, "C9–C11": 1.38, "C11–C13": 1.46, "C13–C15": 1.39, "C2–C17": 1.53, "C15–C17": 1.51}, "bader_charge_e": -0.9, "bader_charges_e": {"O1": -1.06, "C2": 0.53, "C4": -0.19, "C6": 0.05, "C9": -0.08, "C11": -0.1, "C13": -0.1, "C15": -0.09, "C17": 0.04}, "work_function_eV": {"clean": 5.02, "with_it": 3.98}, "d_band_centre_of_the_bonded_atoms_when_clean_eV": -2.44, "largest_move_of_a_slab_atom_Å": 0.2, "wavenumbers_cm-1": "68 82 90 141 174 191 246 257 294 317 351 393 445 468 492 611 676 699 731 749 783 811 837 863 906 925 947 994 1012 1032 1068 1110 1185 1207 1233 1244 1254 1272 1277 1324 1333 1372 1393 1409 1416 1481 1520 2753 2794 2822 2909 2923 2971 2975 3002 3025 3028", "poses_and_their_eV_above_it_on_the_structures_mesh": [["O to 2 Cu; C to 1 Cu (×5)", 0.0], ["O to 3 Cu; C to 1 Cu (×3)", 0.18]], "structure_Å": "O1 0.00 0.00 1.56; C2 -0.03 1.05 2.52; H3 -0.69 0.69 3.34; C4 -0.65 2.33 1.96; H5 -1.75 2.13 1.98; C6 -0.47 3.62 2.77; H7 -1.39 4.22 2.65; H8 -0.44 3.38 3.86; C9 0.67 4.55 2.48; H10 0.43 5.61 2.65; C11 2.03 4.32 2.33; H12 2.65 5.23 2.36; C13 2.84 3.12 2.23; H14 3.92 3.35 2.16; C15 2.54 1.77 2.42; H16 3.42 1.12 2.43; C17 1.35 1.21 3.17; H18 1.22 1.83 4.08; H19 1.63 0.21 3.52; Cu(s) -1.30 0.05 0.04; Cu(s) 1.31 0.09 0.06; Cu(s) -0.04 2.39 0.03; Cu(s) 1.27 4.59 0.19; Cu(s) 2.59 2.28 0.18"}, "run_times": ["a search for a fragment's poses with the learned potential PET-MAD (83 atoms): 698 s on 16 vCPUs (AMD EPYC).", "relaxations with a learned potential, and not DFT (83 atoms): 16 s on one shared H100.", "rev-vdW-DF2 relaxation of a slab, 5 runs (64 to 83 atoms): 33 to 355 s each on 16 vCPUs (AMD EPYC, Intel Xeon).", "rev-vdW-DF2 single point on a slab, with a search for lower electronic states, 3 runs (64 to 83 atoms): 22 to 581 s each on 16 vCPUs (AMD EPYC).", "r²SCAN+rVV10 single point on a slab, with a search for lower electronic states, 2 runs (64 to 83 atoms): 210 to 285 s each on 16 vCPUs (AMD EPYC).", "optB88-vdW single point on a slab, with a search for lower electronic states, 2 runs (64 to 83 atoms): 73 to 199 s each on 16 vCPUs (Intel Xeon).", "RPBE single point on a slab, with a search for lower electronic states, 2 runs (64 to 83 atoms): 50 to 161 s each on 16 vCPUs (AMD EPYC, Intel Xeon).", "rev-vdW-DF2 force constants of an adsorbate by finite differences in the DFT code, 4 runs (83 atoms): 443 to 1,366 s each on 16 vCPUs (AMD EPYC, Intel Xeon)."]}